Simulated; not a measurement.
{"formula": "Li4CaYb2As2P2", "space_group": "Immm", "property": "orbital make-up of the electronic states", "method": {"name": "r²SCAN, with Löwdin's projections of the states", "program": "our DFT code", "known_error": "In our tests on 61 crystals, our DFT code and VASP agreed within 0.05 eV on a centre and 1 point on a share nine times in ten, but another choice of orbitals often changes a share by 10 to 60% of itself, and typically moves a centre by 0.1 eV, or by 0.3 for an early metal's d and 0.7 for a metal's p."}, "notes": ["Our DFT code projects the states on free atoms' orbitals, made orthogonal by Löwdin's method, and our own script averages over energy, so counts and shares are approximate.", "A shell's centre is the mean energy of the middle 80% of its filled states, over all its element's atoms, and its marks are the means around their 10% and 90% points. Its count includes its share of the bonds, so a formally empty shell has one too.", "Energies are from the Fermi level, and states are counted down to −12 eV, or −17 for Yb 5d, As 4s, As 4p and P 3p. A shell may have gaps between its marks, so its centre is a mean and needn't be a level. Weight in a distant band can pull a mark far out, and the centre too.", "Densities of states are of both spins, and are converged to about 5%, except beside narrow peaks and in dips. Those at the Fermi level are averaged over about 0.1 eV, so beside a steep edge they take in its tail.", "The rest of the states lies in shells that aren't named, such as most elements' outer s, or in no orbital, as between the atoms. Most metals' empty p shells aren't projected on, so their neighbours' counts and shares take in part of that weight.", "The empty d shell of Ca is projected on for the shares, and not for the counts.", "The d shells of Ca and Yb are wide enough to take in part of the neighbours' states, so their weight in the filled states and at the Fermi level can be too high.", "These states are calculated without spin–orbit coupling, which would split Yb 4f.", "The remaining notes are on the crystal's structure and ground state.", "r²SCAN binds trivalent Yb too weakly, by about 0.6 eV for each Yb atom beyond its usual error, and divalent YbCl₂ by 0.4, in our tests against measurement.", "r²SCAN puts ytterbium's filled 4f states too high, which often closes a gap."], "caution": "The crystal's structure or ground state is in some doubt; see the notes after the results.", "structure": {"cell": {"a": 4.185, "b": 6.849, "c": 13.921}, "sites": [["Li", "8l", 0, 0.3067, 0.3271], ["Ca", "2a", 0, 0, 0], ["Yb", "4j", 0.5, 0, 0.3765], ["As", "4i", 0, 0, 0.2164], ["P", "4h", 0, 0.1772, 0.5]], "relaxed_in": "r²SCAN", "starting_structure": "a calculated one from the Open Quantum Materials Database"}, "values": {"filled_shells": {"Yb 5d": {"electrons_per_atom": 1.9, "centre_eV": null, "lower_mark_eV": null, "upper_mark_eV": -1.5}, "Yb 4f": {"electrons_per_atom": 13.8, "centre_eV": -0.48, "lower_mark_eV": -0.7, "upper_mark_eV": -0.2}, "As 4s": {"electrons_per_atom": 1.5, "centre_eV": -10.68, "lower_mark_eV": -11.0, "upper_mark_eV": -9.5}, "As 4p": {"electrons_per_atom": 4.5, "centre_eV": -2.53, "lower_mark_eV": -3.9, "upper_mark_eV": -1.4}, "P 3p": {"electrons_per_atom": 4.0, "centre_eV": -3.35, "lower_mark_eV": -5.1, "upper_mark_eV": -1.5}}, "states_at_the_fermi_level_per_eV_per_atom": 0.54, "mean_states_per_eV_per_atom_in_ranges_from_the_fermi_level": {"−1.5 to 0 eV": 1.78, "−0.3 to 0 eV": 1.54, "0 to 0.3 eV": 0.22, "0 to 1.5 eV": 0.17}, "shares_at_the_fermi_level_percent": {"Yb 4f": 85, "P 3p": 6, "Ca 3d": 3, "Yb 5d": 2, "As 4p": 1, "the rest": 3}, "states_at_the_fermi_level_per_eV_per_atom_of_its_element": {"Ca 3d": 0.19, "Yb 5d": 0.056, "Yb 4f": 2.53, "As 4s": 0.003, "As 4p": 0.044, "P 3p": 0.18}}, "ground_state": {"method": "r²SCAN", "program": "our DFT code", "energy_above_hull_meV_per_atom": 46, "magnetic_order": "antiferromagnetic", "kind_of_order_is_decided_in_this_method": false}, "notes_on_the_results": {"notes": ["Part of Yb 5d lies far down, among the s bands, which pull its lower mark down to −11.1 eV, and can pull its centre too, which comes out at −4.46 eV, so neither is given as a value.", "Within 1.5 eV of the Fermi level the density of states, per eV and atom and averaged over about 0.1 eV, is highest (7.55) at −0.55 eV. It stays above half of that from −0.62 to −0.43 eV. Within 1.5 eV of the Fermi level it is lowest (0.100) at −1.05 eV.", "The remaining notes are on the crystal's structure and ground state.", "The magnetic order is undecided, since the lowest states are too close to rank with confidence. DFT often gives a metal weak moments that the real one lacks, so this one's may not be real.", "Spin–orbit coupling takes the ground state's density of states at the Fermi level from 0.54 to 1.24 per eV per atom. So large a change may come from a sharp peak, and is then unreliable.", "Spin–orbit coupling takes the ground state's largest spin moment from 0.21 to 0.13 μB.", "Its moment on Yb probably comes from its 4f states lying too high, since divalent Yb has none."]}, "run_times": {"this_property": ["Our DFT code, r²SCAN single point with density of states, 2 runs (22 atoms, 9×9×9 k-mesh, 16×16×16 k-mesh for the density of states, spin-polarised): 23 to 33 min each on 16 vCPUs (Intel Xeon).", "Of these, the runs added for the analysis of the shells (methods run: r²SCAN) used 8.9 vCPU-hours.", "Of these, the runs added for the analysis of the Fermi level (methods run: r²SCAN) used 6.2 vCPU-hours.", "A calculation may also rest on runs that weren't added for it."]}}